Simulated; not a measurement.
{"material": "amorphous CaO on GaN", "family": "amorphous insulators on GaN and silicon carbide", "design": {"channel": "GaN", "host": "Ca", "guest": null, "share": 0.5, "nitrogen": 0}, "what": "one periodic stack of amorphous CaO and GaN(0001), with two interfaces", "formula": "Ca59Ga120H18N120O68", "method": "Quenched from the melt with the learned potential PET-MAD, and partly relaxed in r²SCAN with the channel's inner planes held. The barriers use this stack's line-up, HSE06 edges for the channel, and dielectric-dependent PBE0 edges for the vibrating glass. The channel is two mirrored halves, whose backs are capped with hydrogen and face each other across a gap.", "check_against_measurements": {"summary": "Barriers for holes were compared with 18 photoemission values from three groups, mostly of simple oxides on GaN. A change of insulator within one group's values was 0.63 eV off, against 1.03 eV for predicting no change, but among the metal oxides alone it was hardly better than predicting no change. Barriers for electrons failed the same check (1.6 eV off, no better than no change), and oxynitrides, the interface's own dipole and the other properties are unchecked.", "properties": {"barrier for holes": {"bar": "missed, with an error in a change of 0.63 eV, where 0.5 was allowed and predicting no change gives 1.03", "least_change_taken_as_resolved": "0.65 eV"}}, "failed": {"barrier for electrons": "an error in a change of 1.63 eV, against a bar of 0.50 and 1.60 for predicting no change"}}, "known_limit": "Against 12 measured cases on GaN and SiC, ten of this method's conduction edges were within about 0.8 eV, as often high as low. MgO's was about 3 eV too low, and that of an oxide of Al and Ti 1.5 eV too high. So a change in the barrier for electrons between insulators was no better than predicting none.", "caveats": ["By our own rule, a cell is partly crystallised if its cations' strongest Bragg peak is over half a perfect crystal's. Glassy ones have 0.15 to 0.4 of it, and some lie between.", "The hybrid's gaps of these glasses can miss those of real films by about 2 eV either way. Silica's is 9.9 eV against a measured 8.9 (Afanas'ev and Stesmans, 2000), and MgO's barriers on GaN are 2.3 eV for holes and 0.1 for electrons, against a measured 1.2 and 2.8 (Supardan and colleagues, 2019)."], "caution": "Some of these results are doubtful; see the notes after them.", "quench_ps": 13.8, "partly_crystallised": false, "strongest_bragg_peak_of_the_cations": 0.454, "barriers_ev": {"electrons": 0.585, "holes": 1.028}, "r2scan_gap_at_one_k_point_ev": 1.717, "largest_force_left_ev_angstrom": 0.125, "structure_from_learned_potential": {"lattice_angstrom": [[9.567, 5.524, 0.0], [-9.567, 5.524, 0.0], [0.0, 0.0, 54.47]], "sites_fractional": [["Ga", 0.0054, 0.5062, 0.5165], ["Ga", 0.1708, 0.838, 0.5083], ["Ga", 0.9961, 0.0022, 0.5171], ["Ga", 0.1801, 0.3302, 0.5154], ["Ga", 0.3331, 0.6677, 0.5165], ["Ga", 0.3299, 0.1519, 0.5169], ["Ga", 0.4998, 0.4992, 0.5076], ["Ga", 0.6695, 0.8314, 0.5165], ["Ga", 0.5152, 0.9973, 0.5169], ["Ga", 0.6615, 0.3298, 0.517], ["Ga", 0.8281, 0.6541, 0.5172], ["Ga", 0.847, 0.1878, 0.5165], ["N", 0.1697, 0.6695, 0.5026], ["N", 0.3457, 0.9973, 0.5023], ["N", 0.1674, 0.158, 0.5034], ["N", 0.3356, 0.5043, 0.5025], ["N", 0.5022, 0.8275, 0.5037], ["N", 0.4936, 0.3267, 0.5038], ["N", 0.6706, 0.6656, 0.5027], ["N", 0.8326, 0.0065, 0.5046], ["N", 0.6714, 0.1706, 0.5039], ["N", 0.8323, 0.4929, 0.5039], ["N", 0.9963, 0.8305, 0.5051], ["N", 0.0175, 0.3447, 0.5035], ["Ga", 0.1668, 0.6648, 0.4668], ["Ga", 0.3373, 0.0016, 0.4667], ["Ga", 0.1665, 0.1652, 0.4679], ["Ga", 0.3312, 0.5006, 0.4666], ["Ga", 0.5002, 0.8327, 0.4681], ["Ga", 0.4995, 0.3301, 0.4671], ["Ga", 0.6691, 0.6691, 0.4668], ["Ga", 0.833, 0.0017, 0.4685], ["Ga", 0.6676, 0.167, 0.4682], ["Ga", 0.8332, 0.4985, 0.4682], ["Ga", 0.9973, 0.8332, 0.4676], ["Ga", 0.0019, 0.3346, 0.4679], ["N", 0.0, 0.5, 0.4557], ["N", 0.1667, 0.8333, 0.4557], ["N", 0.0, 0.0, 0.4557], ["N", 0.1667, 0.3333, 0.4557], ["N", 0.3333, 0.6667, 0.4557], ["N", 0.3333, 0.1667, 0.4557], ["N", 0.5, 0.5, 0.4557], ["N", 0.6667, 0.8333, 0.4557], ["N", 0.5, 0.0, 0.4557], ["N", 0.6667, 0.3333, 0.4557], ["N", 0.8333, 0.6667, 0.4557], ["N", 0.8333, 0.1667, 0.4557], ["Ga", 0.0, 0.5, 0.4197], ["Ga", 0.1667, 0.8333, 0.4197], ["Ga", 0.0, 0.0, 0.4197], ["Ga", 0.1667, 0.3333, 0.4197], ["Ga", 0.3333, 0.6667, 0.4197], ["Ga", 0.3333, 0.1667, 0.4197], ["Ga", 0.5, 0.5, 0.4197], ["Ga", 0.6667, 0.8333, 0.4197], ["Ga", 0.5, 0.0, 0.4197], ["Ga", 0.6667, 0.3333, 0.4197], ["Ga", 0.8333, 0.6667, 0.4197], ["Ga", 0.8333, 0.1667, 0.4197], ["N", 0.1667, 0.6667, 0.408], ["N", 0.3333, 1.0, 0.408], ["N", 0.1667, 0.1667, 0.408], ["N", 0.3333, 0.5, 0.408], ["N", 0.5, 0.8333, 0.408], ["N", 0.5, 0.3333, 0.408], ["N", 0.6667, 0.6667, 0.408], ["N", 0.8333, 1.0, 0.408], ["N", 0.6667, 0.1667, 0.408], ["N", 0.8333, 0.5, 0.408], ["N", 0.0, 0.8333, 0.408], ["N", 1.0, 0.3333, 0.408], ["Ga", 0.1667, 0.6667, 0.3721], ["Ga", 0.3333, 1.0, 0.3721], ["Ga", 0.1667, 0.1667, 0.3721], ["Ga", 0.3333, 0.5, 0.3721], ["Ga", 0.5, 0.8333, 0.3721], ["Ga", 0.5, 0.3333, 0.3721], ["Ga", 0.6667, 0.6667, 0.3721], ["Ga", 0.8333, 1.0, 0.3721], ["Ga", 0.6667, 0.1667, 0.3721], ["Ga", 0.8333, 0.5, 0.3721], ["Ga", 0.0, 0.8333, 0.3721], ["Ga", 1.0, 0.3333, 0.3721], ["N", 0.0, 0.5, 0.3603], ["N", 0.1667, 0.8333, 0.3603], ["N", 0.0, 0.0, 0.3603], ["N", 0.1667, 0.3333, 0.3603], ["N", 0.3333, 0.6667, 0.3603], ["N", 0.3333, 0.1667, 0.3603], ["N", 0.5, 0.5, 0.3603], ["N", 0.6667, 0.8333, 0.3603], ["N", 0.5, 0.0, 0.3603], ["N", 0.6667, 0.3333, 0.3603], ["N", 0.8333, 0.6667, 0.3603], ["N", 0.8333, 0.1667, 0.3603], ["Ga", 0.0, 0.5, 0.3244], ["Ga", 0.1667, 0.8333, 0.3244], ["Ga", 0.0, 0.0, 0.3244], ["Ga", 0.1667, 0.3333, 0.3244], ["Ga", 0.3333, 0.6667, 0.3244], ["Ga", 0.3333, 0.1667, 0.3244], ["Ga", 0.5, 0.5, 0.3244], ["Ga", 0.6667, 0.8333, 0.3244], ["Ga", 0.5, 0.0, 0.3244], ["Ga", 0.6667, 0.3333, 0.3244], ["Ga", 0.8333, 0.6667, 0.3244], ["Ga", 0.8333, 0.1667, 0.3244], ["N", 0.1667, 0.6667, 0.3126], ["N", 0.3333, 1.0, 0.3126], ["N", 0.1667, 0.1667, 0.3126], ["N", 0.3333, 0.5, 0.3126], ["N", 0.5, 0.8333, 0.3126], ["N", 0.5, 0.3333, 0.3126], ["N", 0.6667, 0.6667, 0.3126], ["N", 0.8333, 1.0, 0.3126], ["N", 0.6667, 0.1667, 0.3126], ["N", 0.8333, 0.5, 0.3126], ["N", 0.0, 0.8333, 0.3126], ["N", 1.0, 0.3333, 0.3126], ["H", 0.3333, 1.0, 0.2939], ["H", 0.1667, 0.1667, 0.2939], ["H", 0.3333, 0.5, 0.2939], ["H", 0.5, 0.8333, 0.2939], ["H", 0.6667, 0.6667, 0.2939], ["H", 0.6667, 0.1667, 0.2939], ["H", 0.8333, 0.5, 0.2939], ["H", 0.0, 0.8333, 0.2939], ["H", 1.0, 0.3333, 0.2939], ["Ga", 0.0127, 0.5062, 0.9982], ["Ga", 0.1622, 0.8402, 0.0001], ["Ga", 0.0013, 0.9998, 0.0062], ["Ga", 0.1596, 0.3191, 0.9968], ["Ga", 0.3413, 0.6729, 0.9957], ["Ga", 0.3452, 0.1693, 0.9984], ["Ga", 0.4948, 0.4932, 0.0056], ["Ga", 0.679, 0.8324, 0.9982], ["Ga", 0.5029, 0.0006, 0.9974], ["Ga", 0.6721, 0.3349, 0.9979], ["Ga", 0.8299, 0.6594, 0.0078], ["Ga", 0.8288, 0.1646, 0.998], ["N", 0.1766, 0.677, 0.0108], ["N", 0.3357, 0.0002, 0.0115], ["N", 0.1727, 0.1635, 0.0117], ["N", 0.3273, 0.4956, 0.0096], ["N", 0.51, 0.8337, 0.0099], ["N", 0.5068, 0.3348, 0.0127], ["N", 0.6629, 0.6607, 0.0129], ["N", 0.8356, 0.0007, 0.0126], ["N", 0.665, 0.167, 0.0114], ["N", 0.8416, 0.4993, 0.0121], ["N", 0.9933, 0.8296, 0.0141], ["N", 0.0002, 0.3312, 0.0104], ["Ga", 0.1685, 0.6681, 0.0466], ["Ga", 0.3349, 0.0004, 0.047], ["Ga", 0.1699, 0.1689, 0.0479], ["Ga", 0.3298, 0.5001, 0.0471], ["Ga", 0.5005, 0.8338, 0.0461], ["Ga", 0.5013, 0.3317, 0.0482], ["Ga", 0.6653, 0.6676, 0.0492], ["Ga", 0.8318, 0.0007, 0.0482], ["Ga", 0.6658, 0.1658, 0.0468], ["Ga", 0.8343, 0.4962, 0.0482], ["Ga", 0.0015, 0.8336, 0.0498], ["Ga", 0.9994, 0.3324, 0.0464], ["N", 0.0, 0.5, 0.0594], ["N", 0.1667, 0.8333, 0.0594], ["N", 0.0, 0.0, 0.0594], ["N", 0.1667, 0.3333, 0.0594], ["N", 0.3333, 0.6667, 0.0594], ["N", 0.3333, 0.1667, 0.0594], ["N", 0.5, 0.5, 0.0594], ["N", 0.6667, 0.8333, 0.0594], ["N", 0.5, 0.0, 0.0594], ["N", 0.6667, 0.3333, 0.0594], ["N", 0.8333, 0.6667, 0.0594], ["N", 0.8333, 0.1667, 0.0594], ["Ga", 0.0, 0.5, 0.0954], ["Ga", 0.1667, 0.8333, 0.0954], ["Ga", 0.0, 0.0, 0.0954], ["Ga", 0.1667, 0.3333, 0.0954], ["Ga", 0.3333, 0.6667, 0.0954], ["Ga", 0.3333, 0.1667, 0.0954], ["Ga", 0.5, 0.5, 0.0954], ["Ga", 0.6667, 0.8333, 0.0954], ["Ga", 0.5, 0.0, 0.0954], ["Ga", 0.6667, 0.3333, 0.0954], ["Ga", 0.8333, 0.6667, 0.0954], ["Ga", 0.8333, 0.1667, 0.0954], ["N", 0.1667, 0.6667, 0.1071], ["N", 0.3333, 1.0, 0.1071], ["N", 0.1667, 0.1667, 0.1071], ["N", 0.3333, 0.5, 0.1071], ["N", 0.5, 0.8333, 0.1071], ["N", 0.5, 0.3333, 0.1071], ["N", 0.6667, 0.6667, 0.1071], ["N", 0.8333, 1.0, 0.1071], ["N", 0.6667, 0.1667, 0.1071], ["N", 0.8333, 0.5, 0.1071], ["N", 0.0, 0.8333, 0.1071], ["N", 1.0, 0.3333, 0.1071], ["Ga", 0.1667, 0.6667, 0.143], ["Ga", 0.3333, 1.0, 0.143], ["Ga", 0.1667, 0.1667, 0.143], ["Ga", 0.3333, 0.5, 0.143], ["Ga", 0.5, 0.8333, 0.143], ["Ga", 0.5, 0.3333, 0.143], ["Ga", 0.6667, 0.6667, 0.143], ["Ga", 0.8333, 1.0, 0.143], ["Ga", 0.6667, 0.1667, 0.143], ["Ga", 0.8333, 0.5, 0.143], ["Ga", 0.0, 0.8333, 0.143], ["Ga", 1.0, 0.3333, 0.143], ["N", 0.0, 0.5, 0.1548], ["N", 0.1667, 0.8333, 0.1548], ["N", 0.0, 0.0, 0.1548], ["N", 0.1667, 0.3333, 0.1548], ["N", 0.3333, 0.6667, 0.1548], ["N", 0.3333, 0.1667, 0.1548], ["N", 0.5, 0.5, 0.1548], ["N", 0.6667, 0.8333, 0.1548], ["N", 0.5, 0.0, 0.1548], ["N", 0.6667, 0.3333, 0.1548], ["N", 0.8333, 0.6667, 0.1548], ["N", 0.8333, 0.1667, 0.1548], ["Ga", 0.0, 0.5, 0.1907], ["Ga", 0.1667, 0.8333, 0.1907], ["Ga", 0.0, 0.0, 0.1907], ["Ga", 0.1667, 0.3333, 0.1907], ["Ga", 0.3333, 0.6667, 0.1907], ["Ga", 0.3333, 0.1667, 0.1907], ["Ga", 0.5, 0.5, 0.1907], ["Ga", 0.6667, 0.8333, 0.1907], ["Ga", 0.5, 0.0, 0.1907], ["Ga", 0.6667, 0.3333, 0.1907], ["Ga", 0.8333, 0.6667, 0.1907], ["Ga", 0.8333, 0.1667, 0.1907], ["N", 0.1667, 0.6667, 0.2025], ["N", 0.3333, 1.0, 0.2025], ["N", 0.1667, 0.1667, 0.2025], ["N", 0.3333, 0.5, 0.2025], ["N", 0.5, 0.8333, 0.2025], ["N", 0.5, 0.3333, 0.2025], ["N", 0.6667, 0.6667, 0.2025], ["N", 0.8333, 1.0, 0.2025], ["N", 0.6667, 0.1667, 0.2025], ["N", 0.8333, 0.5, 0.2025], ["N", 0.0, 0.8333, 0.2025], ["N", 1.0, 0.3333, 0.2025], ["H", 0.3333, 1.0, 0.2212], ["H", 0.1667, 0.1667, 0.2212], ["H", 0.3333, 0.5, 0.2212], ["H", 0.5, 0.8333, 0.2212], ["H", 0.6667, 0.6667, 0.2212], ["H", 0.6667, 0.1667, 0.2212], ["H", 0.8333, 0.5, 0.2212], ["H", 0.0, 0.8333, 0.2212], ["H", 1.0, 0.3333, 0.2212], ["O", 0.9274, 0.7824, 0.8683], ["Ca", 0.9013, 0.787, 0.9476], ["Ca", 0.8587, 0.8064, 0.5705], ["Ca", 0.0937, 0.6948, 0.6777], ["Ca", 0.8233, 0.2324, 0.8924], ["O", 0.9413, 0.138, 0.6502], ["Ca", 0.9508, 0.6645, 0.6178], ["O", 0.2867, 0.4661, 0.6503], ["O", 0.0734, 0.8643, 0.5959], ["Ca", 0.5759, 0.4815, 0.5698], ["O", 0.0536, 0.0113, 0.7447], ["Ca", 0.9507, 0.1111, 0.7217], ["O", 0.3891, 0.8697, 0.5988], ["Ca", 0.9928, 0.3479, 0.8396], ["Ca", 0.9594, 0.9957, 0.6216], ["O", 0.0611, 0.6505, 0.7471], ["Ca", 0.8282, 0.417, 0.5694], ["O", 0.1172, 0.8778, 0.9691], ["Ca", 0.9446, 0.1459, 0.938], ["Ca", 0.7341, 0.0126, 0.6734], ["O", 0.7062, 0.331, 0.9091], ["Ca", 0.2692, 0.8245, 0.9492], ["O", 0.0688, 0.5356, 0.6041], ["Ca", 0.6196, 0.101, 0.7243], ["O", 0.7295, 0.2069, 0.6001], ["O", 0.9413, 0.7999, 0.6491], ["O", 0.4026, 0.9802, 0.795], ["Ca", 0.8707, 0.9622, 0.8857], ["O", 0.1721, 0.8916, 0.7001], ["O", 0.4444, 0.5699, 0.5979], ["Ca", 0.9652, 0.7821, 0.7249], ["Ca", 0.5264, 0.8887, 0.7795], ["Ca", 0.6072, 0.9832, 0.6218], ["O", 0.7927, 0.1151, 0.9665], ["Ca", 0.874, 0.4439, 0.9389], ["Ca", 0.6332, 0.6729, 0.6222], ["O", 0.6771, 0.8079, 0.5495], ["O", 0.3072, 0.6588, 0.55], ["O", 0.2817, 0.1099, 0.6542], ["Ca", 0.8562, 0.8899, 0.7707], ["Ca", 0.4949, 0.1188, 0.5709], ["O", 0.4831, 0.9884, 0.964], ["Ca", 0.2978, 0.7893, 0.7281], ["O", 0.8382, 0.886, 0.6993], ["O", 0.0308, 0.2755, 0.8028], ["O", 0.6973, 0.3642, 0.9658], ["Ca", 0.2813, 0.4471, 0.7263], ["Ca", 0.6292, 0.9207, 0.9466], ["Ca", 0.1815, 0.4715, 0.9451], ["O", 0.0419, 0.64, 0.8005], ["O", 0.9772, 0.0077, 0.5505], ["O", 0.5104, 0.8866, 0.7015], ["O", 0.3841, 0.2064, 0.9666], ["Ca", 0.6304, 0.7908, 0.723], ["O", 0.7544, 0.9791, 0.796], ["O", 0.6201, 0.4531, 0.6552], ["Ca", 0.9319, 0.0532, 0.8218], ["Ca", 0.1813, 0.7507, 0.5707], ["Ca", 0.2835, 0.1086, 0.7247], ["O", 0.4066, 0.0116, 0.7435], ["O", 0.7538, 0.0214, 0.9119], ["Ca", 0.9817, 0.6736, 0.8384], ["O", 0.8697, 0.5649, 0.6966], ["O", 0.0506, 0.5364, 0.9661], ["O", 0.5147, 0.2484, 0.7035], ["Ca", 0.308, 0.3473, 0.6172], ["Ca", 0.2002, 0.0825, 0.9448], ["O", 0.288, 0.978, 0.9215], ["Ca", 0.0949, 0.3339, 0.6742], ["Ca", 0.2775, 0.9821, 0.6201], ["Ca", 0.2918, 0.6497, 0.6224], ["Ca", 0.9691, 0.4473, 0.7213], ["O", 0.2398, 0.336, 0.5472], ["O", 0.3666, 0.6816, 0.757], ["O", 0.0501, 0.9784, 0.7972], ["O", 0.5029, 0.5573, 0.7065], ["O", 0.3067, 0.0746, 0.5476], ["O", 0.7336, 0.8133, 0.9675], ["Ca", 0.1778, 0.8735, 0.7854], ["Ca", 0.1808, 0.1405, 0.5695], ["O", 0.7279, 0.316, 0.7608], ["Ca", 0.5844, 0.4428, 0.7316], ["O", 0.7377, 0.0031, 0.7452], ["O", 0.79, 0.6146, 0.5496], ["O", 0.0899, 0.2239, 0.6], ["O", 0.0647, 0.3351, 0.7486], ["Ca", 0.1328, 0.4329, 0.5658], ["O", 0.9166, 0.1467, 0.8593], ["O", 0.5958, 0.805, 0.6497], ["O", 0.1811, 0.2343, 0.6995], ["O", 0.1771, 0.5526, 0.6991], ["O", 0.6215, 0.3207, 0.5502], ["O", 0.7553, 0.8967, 0.6007], ["O", 0.2793, 0.7897, 0.6524], ["O", 0.5593, 0.9892, 0.5494], ["Ca", 0.0874, 0.8555, 0.8999], ["O", 0.375, 0.2916, 0.7543], ["O", 0.8379, 0.2328, 0.7001], ["O", 0.8868, 0.2545, 0.5488], ["O", 0.3576, 0.6787, 0.9622], ["O", 0.7708, 0.6696, 0.7516], ["O", 0.0268, 0.5546, 0.5493], ["O", 0.9173, 0.4784, 0.8578], ["Ca", 0.8653, 0.5538, 0.7711], ["Ca", 0.8472, 0.1948, 0.7739], ["Ca", 0.7075, 0.3314, 0.6796], ["Ca", 0.4964, 0.7736, 0.5719], ["Ca", 0.3991, 0.0032, 0.6745], ["Ca", 0.4882, 0.1755, 0.7729], ["O", 0.7345, 0.5375, 0.6009], ["Ca", 0.5384, 0.1916, 0.9406], ["Ca", 0.947, 0.2864, 0.6173], ["Ca", 0.6109, 0.3104, 0.6227], ["Ca", 0.1529, 0.5455, 0.7743], ["Ca", 0.0744, 0.0006, 0.6752], ["Ca", 0.1532, 0.1959, 0.7736], ["O", 0.1403, 0.2749, 0.9642], ["O", 0.9988, 0.9743, 0.9213], ["Ca", 0.7879, 0.0477, 0.5661], ["Ca", 0.4059, 0.3363, 0.6758], ["O", 0.6093, 0.1282, 0.6534], ["Ca", 0.8114, 0.5352, 0.888], ["Ca", 0.7562, 0.6674, 0.6759], ["O", 0.4067, 0.2166, 0.6007], ["O", 0.9383, 0.6595, 0.9204], ["Ca", 0.4061, 0.68, 0.6754], ["O", 0.9985, 0.3474, 0.9199]]}, "structure_after_r2scan": {"lattice_angstrom": [[9.567, 5.524, 0.0], [-9.567, 5.524, 0.0], [0.0, 0.0, 54.47]], "sites_fractional": [["Ga", 0.003, 0.5033, 0.518], ["Ga", 0.1687, 0.839, 0.5079], ["Ga", 0.988, 0.9991, 0.5173], ["Ga", 0.1789, 0.3314, 0.5161], ["Ga", 0.3303, 0.6696, 0.5157], ["Ga", 0.3211, 0.1468, 0.5172], ["Ga", 0.4983, 0.4982, 0.508], ["Ga", 0.6624, 0.8277, 0.5162], ["Ga", 0.5101, 0.9971, 0.5165], ["Ga", 0.6534, 0.3283, 0.5167], ["Ga", 0.8329, 0.6573, 0.5168], ["Ga", 0.839, 0.1872, 0.516], ["N", 0.1637, 0.668, 0.5026], ["N", 0.3429, 0.9985, 0.5022], ["N", 0.1616, 0.1577, 0.5041], ["N", 0.3339, 0.5042, 0.5028], ["N", 0.499, 0.8287, 0.503], ["N", 0.4857, 0.3234, 0.5033], ["N", 0.6701, 0.664, 0.503], ["N", 0.8258, 0.0045, 0.5044], ["N", 0.665, 0.1702, 0.5034], ["N", 0.8297, 0.4906, 0.5043], ["N", 0.9958, 0.8335, 0.5043], ["N", 0.0151, 0.343, 0.5042], ["Ga", 0.1658, 0.6644, 0.467], ["Ga", 0.3374, 0.0021, 0.4667], ["Ga", 0.1658, 0.1652, 0.4683], ["Ga", 0.3311, 0.5005, 0.4669], ["Ga", 0.5001, 0.8333, 0.4678], ["Ga", 0.4986, 0.3297, 0.4672], ["Ga", 0.6692, 0.6688, 0.467], ["Ga", 0.832, 0.0015, 0.4685], ["Ga", 0.6667, 0.1671, 0.468], ["Ga", 0.833, 0.4978, 0.4685], ["Ga", 0.997, 0.8337, 0.4675], ["Ga", 0.0022, 0.3349, 0.4684], ["N", 0.0, 0.5, 0.4557], ["N", 0.1667, 0.8333, 0.4557], ["N", 0.0, 0.0, 0.4557], ["N", 0.1667, 0.3333, 0.4557], ["N", 0.3333, 0.6667, 0.4557], ["N", 0.3333, 0.1667, 0.4557], ["N", 0.5, 0.5, 0.4557], ["N", 0.6667, 0.8333, 0.4557], ["N", 0.5, 0.0, 0.4557], ["N", 0.6667, 0.3333, 0.4557], ["N", 0.8333, 0.6667, 0.4557], ["N", 0.8333, 0.1667, 0.4557], ["Ga", 0.0, 0.5, 0.4197], ["Ga", 0.1667, 0.8333, 0.4197], ["Ga", 0.0, 0.0, 0.4197], ["Ga", 0.1667, 0.3333, 0.4197], ["Ga", 0.3333, 0.6667, 0.4197], ["Ga", 0.3333, 0.1667, 0.4197], ["Ga", 0.5, 0.5, 0.4197], ["Ga", 0.6667, 0.8333, 0.4197], ["Ga", 0.5, 0.0, 0.4197], ["Ga", 0.6667, 0.3333, 0.4197], ["Ga", 0.8333, 0.6667, 0.4197], ["Ga", 0.8333, 0.1667, 0.4197], ["N", 0.1667, 0.6667, 0.408], ["N", 0.3333, 1.0, 0.408], ["N", 0.1667, 0.1667, 0.408], ["N", 0.3333, 0.5, 0.408], ["N", 0.5, 0.8333, 0.408], ["N", 0.5, 0.3333, 0.408], ["N", 0.6667, 0.6667, 0.408], ["N", 0.8333, 1.0, 0.408], ["N", 0.6667, 0.1667, 0.408], ["N", 0.8333, 0.5, 0.408], ["N", 0.0, 0.8333, 0.408], ["N", 1.0, 0.3333, 0.408], ["Ga", 0.1667, 0.6667, 0.3721], ["Ga", 0.3333, 1.0, 0.3721], ["Ga", 0.1667, 0.1667, 0.3721], ["Ga", 0.3333, 0.5, 0.3721], ["Ga", 0.5, 0.8333, 0.3721], ["Ga", 0.5, 0.3333, 0.3721], ["Ga", 0.6667, 0.6667, 0.3721], ["Ga", 0.8333, 1.0, 0.3721], ["Ga", 0.6667, 0.1667, 0.3721], ["Ga", 0.8333, 0.5, 0.3721], ["Ga", 0.0, 0.8333, 0.3721], ["Ga", 1.0, 0.3333, 0.3721], ["N", 0.0, 0.5, 0.3603], ["N", 0.1667, 0.8333, 0.3603], ["N", 0.0, 0.0, 0.3603], ["N", 0.1667, 0.3333, 0.3603], ["N", 0.3333, 0.6667, 0.3603], ["N", 0.3333, 0.1667, 0.3603], ["N", 0.5, 0.5, 0.3603], ["N", 0.6667, 0.8333, 0.3603], ["N", 0.5, 0.0, 0.3603], ["N", 0.6667, 0.3333, 0.3603], ["N", 0.8333, 0.6667, 0.3603], ["N", 0.8333, 0.1667, 0.3603], ["Ga", 0.0, 0.5, 0.3244], ["Ga", 0.1667, 0.8333, 0.3244], ["Ga", 0.0, 0.0, 0.3244], ["Ga", 0.1667, 0.3333, 0.3244], ["Ga", 0.3333, 0.6667, 0.3244], ["Ga", 0.3333, 0.1667, 0.3244], ["Ga", 0.5, 0.5, 0.3244], ["Ga", 0.6667, 0.8333, 0.3244], ["Ga", 0.5, 0.0, 0.3244], ["Ga", 0.6667, 0.3333, 0.3244], ["Ga", 0.8333, 0.6667, 0.3244], ["Ga", 0.8333, 0.1667, 0.3244], ["N", 0.1667, 0.6667, 0.3126], ["N", 0.3333, 1.0, 0.3126], ["N", 0.1667, 0.1667, 0.3126], ["N", 0.3333, 0.5, 0.3126], ["N", 0.5, 0.8333, 0.3126], ["N", 0.5, 0.3333, 0.3126], ["N", 0.6667, 0.6667, 0.3126], ["N", 0.8333, 1.0, 0.3126], ["N", 0.6667, 0.1667, 0.3126], ["N", 0.8333, 0.5, 0.3126], ["N", 0.0, 0.8333, 0.3126], ["N", 1.0, 0.3333, 0.3126], ["H", 0.3333, 1.0, 0.2939], ["H", 0.1667, 0.1667, 0.2939], ["H", 0.3333, 0.5, 0.2939], ["H", 0.5, 0.8333, 0.2939], ["H", 0.6667, 0.6667, 0.2939], ["H", 0.6667, 0.1667, 0.2939], ["H", 0.8333, 0.5, 0.2939], ["H", 0.0, 0.8333, 0.2939], ["H", 1.0, 0.3333, 0.2939], ["Ga", 0.0104, 0.5073, 0.9984], ["Ga", 0.1605, 0.8424, 0.0001], ["Ga", 0.0014, 0.0004, 0.0058], ["Ga", 0.1585, 0.3212, 0.9967], ["Ga", 0.3394, 0.6751, 0.9954], ["Ga", 0.3439, 0.1715, 0.9985], ["Ga", 0.4948, 0.4945, 0.0051], ["Ga", 0.6776, 0.8337, 0.9984], ["Ga", 0.501, 0.0029, 0.9974], ["Ga", 0.6715, 0.3365, 0.9981], ["Ga", 0.829, 0.6604, 0.0074], ["Ga", 0.827, 0.1646, 0.9983], ["N", 0.1751, 0.6787, 0.0107], ["N", 0.3341, 0.0019, 0.0115], ["N", 0.1716, 0.1658, 0.0116], ["N", 0.3273, 0.4977, 0.0093], ["N", 0.5084, 0.8355, 0.0097], ["N", 0.5062, 0.3361, 0.0128], ["N", 0.6624, 0.6622, 0.0128], ["N", 0.8356, 0.0013, 0.0125], ["N", 0.6637, 0.168, 0.0115], ["N", 0.8405, 0.5004, 0.0122], ["N", 0.9924, 0.8301, 0.0142], ["N", 0.9991, 0.3325, 0.0104], ["Ga", 0.1685, 0.6685, 0.0465], ["Ga", 0.3347, 0.0006, 0.0469], ["Ga", 0.1697, 0.169, 0.0477], ["Ga", 0.3297, 0.5002, 0.0468], ["Ga", 0.5003, 0.8341, 0.046], ["Ga", 0.5012, 0.332, 0.0481], ["Ga", 0.6651, 0.6675, 0.049], ["Ga", 0.832, 0.0008, 0.048], ["Ga", 0.6655, 0.166, 0.0468], ["Ga", 0.8343, 0.4967, 0.0481], ["Ga", 0.0012, 0.8336, 0.0498], ["Ga", 0.9992, 0.3326, 0.0464], ["N", 0.0, 0.5, 0.0594], ["N", 0.1667, 0.8333, 0.0594], ["N", 0.0, 0.0, 0.0594], ["N", 0.1667, 0.3333, 0.0594], ["N", 0.3333, 0.6667, 0.0594], ["N", 0.3333, 0.1667, 0.0594], ["N", 0.5, 0.5, 0.0594], ["N", 0.6667, 0.8333, 0.0594], ["N", 0.5, 0.0, 0.0594], ["N", 0.6667, 0.3333, 0.0594], ["N", 0.8333, 0.6667, 0.0594], ["N", 0.8333, 0.1667, 0.0594], ["Ga", 0.0, 0.5, 0.0954], ["Ga", 0.1667, 0.8333, 0.0954], ["Ga", 0.0, 0.0, 0.0954], ["Ga", 0.1667, 0.3333, 0.0954], ["Ga", 0.3333, 0.6667, 0.0954], ["Ga", 0.3333, 0.1667, 0.0954], ["Ga", 0.5, 0.5, 0.0954], ["Ga", 0.6667, 0.8333, 0.0954], ["Ga", 0.5, 0.0, 0.0954], ["Ga", 0.6667, 0.3333, 0.0954], ["Ga", 0.8333, 0.6667, 0.0954], ["Ga", 0.8333, 0.1667, 0.0954], ["N", 0.1667, 0.6667, 0.1071], ["N", 0.3333, 1.0, 0.1071], ["N", 0.1667, 0.1667, 0.1071], ["N", 0.3333, 0.5, 0.1071], ["N", 0.5, 0.8333, 0.1071], ["N", 0.5, 0.3333, 0.1071], ["N", 0.6667, 0.6667, 0.1071], ["N", 0.8333, 1.0, 0.1071], ["N", 0.6667, 0.1667, 0.1071], ["N", 0.8333, 0.5, 0.1071], ["N", 0.0, 0.8333, 0.1071], ["N", 1.0, 0.3333, 0.1071], ["Ga", 0.1667, 0.6667, 0.143], ["Ga", 0.3333, 1.0, 0.143], ["Ga", 0.1667, 0.1667, 0.143], ["Ga", 0.3333, 0.5, 0.143], ["Ga", 0.5, 0.8333, 0.143], ["Ga", 0.5, 0.3333, 0.143], ["Ga", 0.6667, 0.6667, 0.143], ["Ga", 0.8333, 1.0, 0.143], ["Ga", 0.6667, 0.1667, 0.143], ["Ga", 0.8333, 0.5, 0.143], ["Ga", 0.0, 0.8333, 0.143], ["Ga", 1.0, 0.3333, 0.143], ["N", 0.0, 0.5, 0.1548], ["N", 0.1667, 0.8333, 0.1548], ["N", 0.0, 0.0, 0.1548], ["N", 0.1667, 0.3333, 0.1548], ["N", 0.3333, 0.6667, 0.1548], ["N", 0.3333, 0.1667, 0.1548], ["N", 0.5, 0.5, 0.1548], ["N", 0.6667, 0.8333, 0.1548], ["N", 0.5, 0.0, 0.1548], ["N", 0.6667, 0.3333, 0.1548], ["N", 0.8333, 0.6667, 0.1548], ["N", 0.8333, 0.1667, 0.1548], ["Ga", 0.0, 0.5, 0.1907], ["Ga", 0.1667, 0.8333, 0.1907], ["Ga", 0.0, 0.0, 0.1907], ["Ga", 0.1667, 0.3333, 0.1907], ["Ga", 0.3333, 0.6667, 0.1907], ["Ga", 0.3333, 0.1667, 0.1907], ["Ga", 0.5, 0.5, 0.1907], ["Ga", 0.6667, 0.8333, 0.1907], ["Ga", 0.5, 0.0, 0.1907], ["Ga", 0.6667, 0.3333, 0.1907], ["Ga", 0.8333, 0.6667, 0.1907], ["Ga", 0.8333, 0.1667, 0.1907], ["N", 0.1667, 0.6667, 0.2025], ["N", 0.3333, 1.0, 0.2025], ["N", 0.1667, 0.1667, 0.2025], ["N", 0.3333, 0.5, 0.2025], ["N", 0.5, 0.8333, 0.2025], ["N", 0.5, 0.3333, 0.2025], ["N", 0.6667, 0.6667, 0.2025], ["N", 0.8333, 1.0, 0.2025], ["N", 0.6667, 0.1667, 0.2025], ["N", 0.8333, 0.5, 0.2025], ["N", 0.0, 0.8333, 0.2025], ["N", 1.0, 0.3333, 0.2025], ["H", 0.3333, 1.0, 0.2212], ["H", 0.1667, 0.1667, 0.2212], ["H", 0.3333, 0.5, 0.2212], ["H", 0.5, 0.8333, 0.2212], ["H", 0.6667, 0.6667, 0.2212], ["H", 0.6667, 0.1667, 0.2212], ["H", 0.8333, 0.5, 0.2212], ["H", 0.0, 0.8333, 0.2212], ["H", 1.0, 0.3333, 0.2212], ["O", 0.9059, 0.8009, 0.8705], ["Ca", 0.8989, 0.7996, 0.9471], ["Ca", 0.8156, 0.7871, 0.5713], ["Ca", 0.0527, 0.7409, 0.6751], ["Ca", 0.7972, 0.2289, 0.894], ["O", 0.9111, 0.1565, 0.6502], ["Ca", 0.8983, 0.6644, 0.6175], ["O", 0.255, 0.4888, 0.6514], ["O", 0.0368, 0.8596, 0.595], ["Ca", 0.4938, 0.441, 0.5713], ["O", 0.018, 0.0483, 0.7446], ["Ca", 0.9225, 0.1577, 0.721], ["O", 0.349, 0.8783, 0.5973], ["Ca", 0.9715, 0.3736, 0.8417], ["Ca", 0.9074, 0.9963, 0.6216], ["O", 0.0092, 0.6908, 0.745], ["Ca", 0.813, 0.4274, 0.5672], ["O", 0.1137, 0.8865, 0.9695], ["Ca", 0.9345, 0.1512, 0.9382], ["Ca", 0.703, 0.0491, 0.6732], ["O", 0.6956, 0.344, 0.9095], ["Ca", 0.263, 0.8335, 0.9487], ["O", 0.0026, 0.5255, 0.6122], ["Ca", 0.5867, 0.1418, 0.7229], ["O", 0.6776, 0.2111, 0.6], ["O", 0.9245, 0.8253, 0.6488], ["O", 0.33, 0.0159, 0.7936], ["Ca", 0.8634, 0.9772, 0.8857], ["O", 0.1422, 0.9366, 0.699], ["O", 0.3645, 0.5615, 0.5976], ["Ca", 0.9248, 0.8264, 0.7231], ["Ca", 0.4542, 0.9278, 0.7774], ["Ca", 0.5621, 0.9884, 0.6217], ["O", 0.7841, 0.1118, 0.9671], ["Ca", 0.8681, 0.4542, 0.9388], ["Ca", 0.5609, 0.6525, 0.6225], ["O", 0.6495, 0.7979, 0.5491], ["O", 0.3039, 0.6687, 0.5485], ["O", 0.2432, 0.1432, 0.6491], ["Ca", 0.7989, 0.9343, 0.7685], ["Ca", 0.479, 0.1225, 0.5711], ["O", 0.4762, 0.9931, 0.9641], ["Ca", 0.2537, 0.8316, 0.7259], ["O", 0.8079, 0.9252, 0.6976], ["O", 0.9701, 0.303, 0.8031], ["O", 0.6931, 0.3687, 0.9661], ["Ca", 0.2441, 0.5071, 0.7283], ["Ca", 0.6187, 0.9189, 0.9473], ["Ca", 0.1714, 0.4748, 0.9448], ["O", 0.9822, 0.6865, 0.7979], ["O", 0.9542, 0.9978, 0.5504], ["O", 0.4769, 0.9278, 0.6998], ["O", 0.38, 0.2142, 0.9667], ["Ca", 0.6018, 0.8301, 0.7214], ["O", 0.6836, 0.0181, 0.793], ["O", 0.5801, 0.4891, 0.6526], ["Ca", 0.8557, 0.0792, 0.8203], ["Ca", 0.1544, 0.7818, 0.5672], ["Ca", 0.2435, 0.1498, 0.7242], ["O", 0.3815, 0.0505, 0.7427], ["O", 0.7392, 0.0233, 0.9128], ["Ca", 0.9457, 0.7025, 0.8375], ["O", 0.8308, 0.6039, 0.6943], ["O", 0.0431, 0.5385, 0.9661], ["O", 0.4757, 0.2879, 0.7019], ["Ca", 0.2482, 0.3211, 0.6214], ["Ca", 0.196, 0.0947, 0.9449], ["O", 0.2805, 0.9878, 0.9216], ["Ca", 0.0542, 0.3705, 0.6741], ["Ca", 0.2241, 0.9651, 0.6214], ["Ca", 0.2358, 0.6464, 0.623], ["Ca", 0.9293, 0.4927, 0.7192], ["O", 0.2453, 0.3415, 0.5481], ["O", 0.307, 0.7136, 0.7552], ["O", 0.9811, 0.0191, 0.7964], ["O", 0.4567, 0.5928, 0.7059], ["O", 0.2745, 0.0525, 0.5476], ["O", 0.7268, 0.8132, 0.9673], ["Ca", 0.1075, 0.9177, 0.7841], ["Ca", 0.1543, 0.1327, 0.5702], ["O", 0.6801, 0.3605, 0.7589], ["Ca", 0.5395, 0.478, 0.7311], ["O", 0.713, 0.05, 0.7419], ["O", 0.83, 0.6346, 0.5495], ["O", 0.0452, 0.212, 0.5995], ["O", 0.0218, 0.3768, 0.7484], ["Ca", 0.1647, 0.4627, 0.5684], ["O", 0.8824, 0.1628, 0.86], ["O", 0.5726, 0.8196, 0.6513], ["O", 0.1416, 0.2641, 0.6979], ["O", 0.1415, 0.5949, 0.6987], ["O", 0.5994, 0.3283, 0.5492], ["O", 0.7025, 0.904, 0.6003], ["O", 0.2497, 0.8227, 0.6514], ["O", 0.5426, 0.993, 0.5494], ["Ca", 0.0811, 0.869, 0.8995], ["O", 0.3315, 0.3272, 0.754], ["O", 0.8103, 0.2776, 0.6973], ["O", 0.8533, 0.2495, 0.5478], ["O", 0.3512, 0.6831, 0.9618], ["O", 0.7199, 0.7171, 0.7484], ["O", 0.0289, 0.5472, 0.551], ["O", 0.9056, 0.5145, 0.8566], ["Ca", 0.8116, 0.5986, 0.7688], ["Ca", 0.7983, 0.2379, 0.773], ["Ca", 0.6708, 0.375, 0.6783], ["Ca", 0.4767, 0.7882, 0.5725], ["Ca", 0.3673, 0.0472, 0.6741], ["Ca", 0.4402, 0.2136, 0.7722], ["O", 0.6817, 0.5629, 0.599], ["Ca", 0.5336, 0.1995, 0.9411], ["Ca", 0.8987, 0.2851, 0.616], ["Ca", 0.5679, 0.3183, 0.6222], ["Ca", 0.0961, 0.5928, 0.773], ["Ca", 0.0449, 0.0506, 0.6735], ["Ca", 0.103, 0.2352, 0.7741], ["O", 0.1341, 0.2784, 0.9639], ["O", 0.9947, 0.9877, 0.9214], ["Ca", 0.7714, 0.0445, 0.5648], ["Ca", 0.3726, 0.3948, 0.6768], ["O", 0.5731, 0.1575, 0.6527], ["Ca", 0.8028, 0.5504, 0.8888], ["Ca", 0.7236, 0.7172, 0.673], ["O", 0.3801, 0.248, 0.5962], ["O", 0.9385, 0.6724, 0.9206], ["Ca", 0.3712, 0.7192, 0.6756], ["O", 0.9857, 0.3516, 0.92]]}, "definitions": "The barrier for holes is the channel's valence edge less the insulator's, and that for electrons is the insulator's conduction edge less the channel's. By our own rule, the glass's valence edge passes over one filled level for every 20 anions, which in oxides usually puts it 0.2 to 0.7 eV under the highest, and with nitrogen can put it further. Its conduction edge passes over up to as many empty levels that are spread over fewer than ten atoms.", "notes_on_the_results": {"caveats": ["Half or more of this design's stacks partly crystallised, so its mean barriers aren't those of a wholly amorphous insulator."]}, "run_times": ["r²SCAN and HSE06 on the channel's crystal (4 atoms): 11 s on 16 vCPUs (Intel Xeon).", "melt, quench and vibrations of the glass with PET-MAD, 6 runs (112 atoms): 1,870 to 2,284 s each on 4 vCPUs (AMD EPYC).", "r²SCAN relaxation of the glass in the DFT code, 6 runs (112 atoms): 133 to 741 s each on 16 vCPUs (AMD EPYC).", "levels of the glass in the DFT code, once with HSE06 and twice with dielectric-dependent PBE0, 6 runs (112 atoms): 326 to 710 s each on 16 vCPUs (AMD EPYC, Intel Xeon).", "melt and quench of the insulator on the channel with PET-MAD, 10 runs (295 atoms): 620 to 1,533 s each on 16 vCPUs (AMD EPYC, Intel Xeon).", "r²SCAN relaxation of the stack in the DFT code, 10 runs (385 atoms): 475 to 1,328 s each on 16 vCPUs (AMD EPYC, Intel Xeon)."]}